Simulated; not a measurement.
{"formula": "MgSn(BO3)2", "space_group": "R-3", "property": "point defect", "of": {"defect": "B vacancy"}, "method": {"name": "r²SCAN supercell at one k-point, searched from several starting structures in PBEsol, corrected for its size, and set against HSE06's band edges", "program": "VASP 6.6.1, with our DFT code for the band edges and the permittivity, our DFT code for the search for higher spins, and pydefect 0.10.1 for the correction", "known_error": "This sort of defect wasn't checked systematically, but donors' levels deeper than 0.1 eV were 0.4 eV from measured ones on average, and anion vacancies' 0.6 eV; formation energies were 0.5 eV off for Schottky and Frenkel pairs, nearly all in halides, and a like calculation of neutral oxygen vacancies was 0.8 eV off."}, "notes": ["Charges from +3 to −3 were calculated, in a supercell of 110 atoms whose images lie 10.3 Å apart. There, at one mean-value k-point, away from Γ, VASP relaxed 36 defect structures with PBEsol, and then, with r²SCAN, the best at each charge that the defect held. A relaxation stops, often at its first step in the second functional, once it is predicted to gain under 4 meV more in the first or 8 meV in the second, and that gain is counted. One that runs out of steps may have up to 50 meV left. The size correction (after Kumagai and Oba) uses a static permittivity of 7.4 to 8.4 by axis.", "At a charge of −1 or above, the vacancy's holes can bond the anions around it in many ways. So further starting structures brought those anions together, or moved one towards the empty site. The most promising new structures, if any, were also relaxed in r²SCAN, and count where it finds them clearly lower. A still lower one isn't ruled out.", "The remaining notes are on the crystal's structure and ground state.", "The gap in r²SCAN is typically 20 to 30% too narrow, by our tests."], "caution": "Some of these results are doubtful; see the notes after them.", "structure": {"cell": {"a": 4.715, "c": 14.937}, "sites": [["Mg", "3a", 0, 0, 0], ["Sn", "3b", 0, 0, 0.5], ["B", "6c", 0, 0, 0.248], ["O", "18f", 0.0024, 0.2932, 0.2485]], "relaxed_in": "r²SCAN", "starting_structure": "a calculated one from the Materials Project"}, "values": {"host_band_gap_eV": 5.84, "stable_charges": [2, 1, 0, -1, -2, -3], "further_charges_may_be_stable": true, "transition_levels": [{"charges": "+2/+1", "above_valence_band_eV": 1.11, "below_conduction_band_eV": 4.73}, {"charges": "+1/0", "above_valence_band_eV": 2.72, "below_conduction_band_eV": 3.12}, {"charges": "0/-1", "above_valence_band_eV": 2.87, "below_conduction_band_eV": 2.97}, {"charges": "-1/-2", "above_valence_band_eV": 3.7, "below_conduction_band_eV": 2.14}, {"charges": "-2/-3", "above_valence_band_eV": 4.45, "below_conduction_band_eV": 1.39}], "formation_energy_with_fermi_level_at_valence_band_top_eV": {"+2": 1.36, "+1": 2.47, "0": 5.19, "-1": 8.06, "-2": 11.75, "-3": 16.2}, "formation_energy_with_fermi_level_in_mid_gap_eV": 5.13, "growth_for_these_energies": {"favours_the_defect": "most", "chemical_potentials_from_elements_at_0_K_eV": {"B": -5.07}, "in_equilibrium_with": ["O₂ gas at 1000 K and 1 bar", "solid SnO₂ from the Materials Project", "solid Mg₂B₂O₅ from the Materials Project"]}, "opposite_growth": {"chemical_potentials_from_elements_at_0_K_eV": {"B": -2.13}, "in_equilibrium_with": ["elemental Sn", "solid Mg₂B₂O₅ from the Materials Project", "solid MgB₄O₇ from the Materials Project"], "adds_to_formation_energy_eV": 2.94}, "unpaired_electrons": {"+2": 1, "+1": 0, "0": 1, "-1": 2, "-2": 1, "-3": 0}, "capture_of_a_carrier": {"charge_before": 0, "captures": "electron", "zero_phonon_line_eV": 2.97, "relaxation_energy_eV": null, "mean_phonon_energy_meV": null, "huang_rhys_factor": null, "classical_barrier_to_nonradiative_capture_eV": null, "emission_peak_if_radiative_eV": null, "emission_width_at_300_K_eV": null}}, "ground_state": {"method": "r²SCAN", "program": "our DFT code", "energy_above_hull_meV_per_atom": 0, "magnetic_order": "none"}, "notes_on_the_results": {"notes": ["Aligned by the mean electrostatic potential, HSE06's valence-band top lies 0.89 eV below r²SCAN's, and its conduction-band bottom 0.25 eV above r²SCAN's, whose gap is 4.70 eV with the supercell's settings. These values leave out spin–orbit coupling, which hardly changes the ground state's gap. Unless it is said below, a deep level stays put while those edges move, so its depth changes by that edge's shift.", "At a charge of −3, its 3 nearest O (at first 1.38 Å away) move about 0.25 Å outwards. At a charge of −2, with one unpaired electron and 84% of the atoms' spin on two O, its 3 nearest O (at first 1.38 Å away) move about 0.15 Å outwards. At a charge of −1, with two unpaired electrons and 90% of the atoms' spin on three O, its 3 nearest O (at first 1.38 Å away) move about 0.1 Å outwards. At a charge of 0, with one unpaired electron and 68% of the atoms' spin on one O, its 3 nearest O (at first 1.38 Å away) move by up to 0.2 Å outwards and 0.6 Å inwards, and two O have formed a bond of 1.46 Å. At a charge of +1, one O atom nearby moves 1.3 Å, into the empty site, and then has 2 O at 1.43 to 1.46 Å.", "Where a closed shell's last filled and first empty orbitals lay close in energy and were at least partly localised, our DFT code relaxed it in r²SCAN both without spin and as a triplet. For the charge of +3, where they lay 0.04 eV apart, the triplet puts a hole into the valence band, and so isn't counted as a state of the defect; its total energy is 0.29 eV lower than the closed shell's. With the true, wider gap the defect might hold such a triplet, so the spin at +3 is unsure in r²SCAN. No state with opposed spins and no net moment was sought.", "For the charge of +3 the higher spin is passed over only for how its spread carriers are counted. With the true, wider gap the defect might hold them otherwise than in r²SCAN, and that spin might then be the lower. So the energy at a charge of +3 turns on that, and isn't settled.", "At a charge of 0 the defect can capture an electron from the conduction-band bottom, which frees 2.97 eV. The energy that the atoms then give to phonons is uncertain, since before they move the captured carrier may lie partly in a band, so it isn't given, and nor is what follows from it. Any error in HSE06's gap passes into these energies. The electron is taken from its band's edge, though by this method it first traps itself in this crystal, by 0.64 eV, which would lower the zero-phonon line by as much.", "This method gives each carrier all of its band edge's move from r²SCAN to HSE06, or none of it, though a carrier may really take a part. Carriers that several atoms near the defect share are given none, which may leave the calculated state too low at a charge of +3, +2 and −1. So the energy at a charge of +3 turns on that, and isn't settled.", "These numbers aren't settled, and are only for information. With the Fermi level at the valence-band top, the formation energy came out at 1.70 eV at a charge of +3.", "O₂ is taken as no richer than at 1000 K and 1 bar, and all else is at 0 K. With the Fermi level less than 0.44 eV below the conduction-band bottom its energy is below zero, so it would form until it had pushed the Fermi level back.", "The size correction reaches 2.5 eV, so the energy at a charge of −3 is less sure. The charge 0 is stable by only 0.07 eV, which is within this method's error, so it may not be stable at all. Its structure at a charge of +2 isn't described here, and may differ by bonds that are broken or made. Each charge's spin was chosen at a k-point that splits degenerate levels, and in PBEsol unless another came close there or a triplet was run as above, so a higher one may be the true one. Only the nearest neighbours are listed, so longer bonds may be left out. HSE06 often makes so wide a gap too narrow, by a few tenths of an eV or, in the widest, by over 2 eV, so levels may lie further from one edge or both than is given, and one just inside the true gap may be missed. The edges' error also passes into the formation energies of charged states, and of those with a shallow or localised carrier."]}, "run_times": {"this_property": ["Our DFT code, r²SCAN single point (10 atoms, 100 k-points): 6 s on 4 vCPUs (AMD EPYC).", "Our DFT code, HSE06 single point with band energies (10 atoms, 4×4×4 k-mesh, bands at 1 k-point): 15 s on 16 vCPUs (AMD EPYC).", "Our DFT code, r²SCAN single point with band energies (10 atoms, 200 k-points, bands at 4 k-points): 8 s on 4 vCPUs (AMD EPYC).", "Our DFT code, r²SCAN DFPT Γ-point phonons, permittivity and Born charges with their ground state (10 atoms, 100 k-points, further k-points of its own for the field's response): 16 s on 16 vCPUs (AMD EPYC).", "pydefect, finite-size charge corrections, 41 runs: 2 to 5 s each on 4 vCPUs, summing to 1.8 min.", "Our DFT code, r²SCAN relaxation of a supercell's atoms, to compare its spins, 2 runs (109 atoms, 1 k-point): 1.9 min (2 steps) and 6.8 min (spin-polarised, 4 steps) on 4 vCPUs (Intel Xeon).", "Its runs, timed or not, include those on the perfect crystal, and any on an element, but not those behind its hull of competing phases."]}}